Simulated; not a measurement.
{"material": "amorphous Co₆₃B₂₂Zr₁₅", "nominal_atomic_percent": {"B": 22.0, "Co": 63.0, "Zr": 15.0}, "how_its_cells_were_made": "The learned potential PET-OMat-S 1.0 cooled 4 melts of about 100 atoms (starting temperature 3100 to 3400 K) at 85 to 93 K/ps, with its pressure corrected to DFT's, to 45% of their starting temperature, and then to 300 K in a few ps. VASP, in r²SCAN at one k-point, with collinear spin from a ferromagnetic start, then relaxed each glass's atoms and volume at 0 K. So fast a quench leaves more disorder than a real glass has, and the composition may really crystallise or unmix.", "cell": "Number 4 of 4. One cell's values scatter about the glass's.", "atoms_in_the_cell": {"B": 22, "Co": 64, "Zr": 15}, "structure": {"method": "A learned potential's quench, relaxed in r²SCAN by VASP.", "cubic_cell_side_angstrom": 10.419, "positions_angstrom": {"B": [[0.16, 0.94, 3.26], [5.38, 9.92, 3.74], [2.88, 4.08, 0.92], [1.62, 5.23, 7.05], [3.3, 0.13, 8.88], [2.72, 6.28, 6.11], [8.65, 1.39, 5.46], [8.44, 5.07, 9.11], [6.3, 7.83, 7.07], [0.89, 3.93, 0.9], [2.49, 7.6, 10.26], [5.96, 1.93, 0.82], [6.76, 6.12, 6.5], [8.92, 3.34, 3.17], [7.81, 8.07, 2.77], [9.17, 8.55, 0.49], [5.46, 4.93, 6.84], [6.5, 2.85, 8.31], [0.14, 6.67, 3.64], [8.5, 0.51, 8.65], [10.3, 7.49, 8.13], [4.84, 4.37, 3.41]], "Co": [[1.91, 4.18, 9.46], [0.37, 4.66, 2.95], [0.49, 7.82, 10.17], [0.59, 6.75, 5.85], [6.48, 0.96, 5.17], [10.22, 2.5, 4.5], [1.43, 9.23, 8.42], [2.72, 0.06, 6.87], [2.64, 8.31, 5.82], [1.33, 3.33, 7.36], [1.94, 1.52, 8.86], [6.89, 3.74, 10.03], [5.76, 8.35, 2.54], [4.06, 0.63, 4.75], [3.45, 5.93, 9.9], [8.48, 1.3, 3.27], [3.12, 4.95, 2.73], [6.19, 4.93, 4.94], [6.79, 8.8, 8.88], [1.31, 4.5, 5.17], [1.58, 0.09, 2.31], [3.74, 4.54, 5.28], [8.74, 7.0, 9.6], [0.18, 8.82, 6.51], [2.52, 9.6, 0.03], [1.33, 8.27, 1.86], [7.38, 9.68, 3.85], [5.16, 9.1, 5.67], [6.87, 7.48, 5.02], [7.77, 1.81, 7.2], [1.72, 6.76, 8.24], [6.82, 3.72, 2.85], [7.98, 2.27, 1.24], [7.11, 6.17, 2.99], [9.57, 3.28, 6.53], [5.49, 3.04, 6.61], [3.43, 7.43, 1.69], [5.06, 10.35, 9.84], [1.7, 0.32, 4.8], [4.78, 6.68, 6.41], [3.06, 2.35, 6.28], [10.33, 2.44, 1.89], [6.13, 1.32, 2.84], [7.59, 3.02, 5.01], [3.24, 9.11, 3.59], [1.56, 5.92, 1.2], [9.54, 9.54, 2.47], [6.95, 1.35, 9.5], [7.54, 4.38, 7.37], [9.52, 7.13, 1.97], [5.06, 8.13, 0.24], [4.5, 3.0, 1.82], [7.24, 7.41, 0.83], [2.03, 6.56, 3.91], [3.54, 4.93, 7.66], [5.01, 2.69, 4.38], [9.31, 9.14, 8.78], [8.42, 7.08, 7.19], [9.1, 7.9, 4.4], [10.03, 5.32, 7.59], [0.04, 5.47, 9.87], [0.88, 8.65, 4.08], [2.05, 2.16, 0.68], [9.74, 10.32, 4.74]], "Zr": [[7.29, 10.05, 1.05], [4.1, 0.32, 1.66], [6.21, 6.11, 8.94], [0.01, 0.23, 0.16], [4.26, 2.89, 9.48], [2.33, 2.59, 3.42], [8.66, 4.86, 1.23], [5.25, 0.66, 7.44], [8.86, 5.29, 4.88], [5.24, 5.4, 1.2], [7.97, 9.58, 6.51], [0.11, 0.93, 7.12], [9.48, 2.91, 9.3], [4.51, 6.83, 4.01], [3.98, 8.23, 8.24]]}}, "density": {"method": "The volume that VASP's r²SCAN gave after the learned potential's quench.", "known_error": "Against 31 measured amorphous metals it was 3% high on average, and its root-mean-square error in a change was 9%.", "g_per_cm3": 7.9}}